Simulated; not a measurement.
{"formula": "V3Si", "space_group": "Pm-3n", "property": "dilute substitutional solute", "of": {"solute": "B", "on_the_site_of": "Si"}, "method": {"name": "r²SCAN supercell, relaxed in a fixed cell and corrected for its strain", "program": "dft", "known_error": "In pure non-magnetic metals, plain r²SCAN missed 22 measured heats of solution by 0.13 eV on average and up to 0.5, 32 changes of volume by 0.6 Å³ and up to 3.8, with transition metals' the worst, and 18 bindings with a vacancy by 0.07 eV and up to 0.2, and all three heats at saturation were 0.3 to 0.7 eV too high; no compound was checked; no magnet was checked in this functional."}, "notes": ["One atom of B took the place of one of Si in a ferromagnetic supercell of 64 atoms that repeats every 9.4 Å, and the atoms were relaxed in the fixed cell."], "caution": "The crystal's structure or ground state is in some doubt; see the notes after the results.", "structure": {"cell": {"a": 4.677}, "sites": [["V", "6c", 0.25, 0, 0.5], ["Si", "2a", 0, 0, 0]], "relaxed_in": "r²SCAN", "starting_structure": "a measured one from the Crystallography Open Database"}, "values": {"replaces": "Si", "heat_of_solution_from_its_element_eV": -0.12, "chemical_potential_of_the_replaced_atom_for_that_heat_from_its_element_eV": -1.87, "heat_of_solution_at_saturation_eV": 1.84, "change_of_volume_Å3_per_solute_atom": -6.3}, "ground_state": {"method": "r²SCAN", "program": "dft", "energy_above_hull_meV_per_atom": 0, "magnetic_order": "ferromagnetic", "kind_of_order_is_decided_in_this_method": false}, "notes_on_the_results": {"notes": ["Its heat of solution on Si is −0.12 eV, counted from α-rhombohedral B (space group R-3m), so dissolving it gives off heat. That is for the growth of the host that favours the solute most, with a chemical potential, counted from the element at 0 K, of −1.87 eV for Si, in equilibrium with solid V₁₃Si₃ from our own calculations. At saturation the heat on Si is 1.84 eV, with chemical potentials, counted from the elements at 0 K, of −1.96 eV for B and −1.87 eV for Si, in equilibrium with solid V₁₃Si₃ from our own calculations and solid V₅SiB₂ from the Materials Project. That heat depends on how stable solid V₁₃Si₃ really is, for which only a predicted structure was used. The higher the heat at saturation, the less dissolves there. The other elements' sites weren't calculated, and may be cheaper.", "Relaxing moves the nearest atoms: 12 V by 0.07 Å inwards. The B stays on the site, and as nearest neighbours has 12 V at 2.54 Å. By the cell's stress and the host's bulk modulus, each atom of B would shrink the crystal by 6.3 Å³, or 49% of a mean atom's volume. For the fixed cell's strain, 0.02 eV has been taken off its energy there. The B has next to no moment. It changes the crystal's net moment by −0.18 μB.", "No site between the atoms was calculated, and B usually prefers one in a metal. The cell was relaxed again after the B had been pushed 0.3 Å off its place, so that no symmetry could hold it. That gained no more than 0.02 eV. A lower form may still have been missed. Zero-point motion and the entropy of vibrations are left out.", "The remaining notes are on the crystal's structure and ground state.", "The magnetic order is undecided, since the lowest states are too close to rank with confidence. DFT often gives a metal weak moments that the real one lacks, so this one's may not be real."]}, "run_times": {"this_property": ["Choice of a supercell: 6 s on 16 vCPUs (AMD EPYC).", "r²SCAN single point (8 atoms, 2,048 k-points, spin-polarised): 15 s on 4 vCPUs (AMD EPYC).", "r²SCAN single point, 2 runs (8 atoms, 2,048 k-points, spin-polarised): 19 to 21 s each on 4 vCPUs (AMD EPYC).", "r²SCAN single point (64 atoms, 256 k-points, spin-polarised): 94 s on 16 vCPUs (AMD EPYC).", "r²SCAN relaxation in a fixed cell, 3 runs (64 atoms, 3×3×3 k-mesh, spin-polarised): from 32 s (4 steps) to 3.6 min (5 steps) on 16 vCPUs (AMD EPYC), summing to 4.9 min.", "Together these used 1.8 vCPU-hours.", "Its runs, timed or not, include those on the perfect crystal, but not any shared ones behind its elements' energies and its competing phases."]}}